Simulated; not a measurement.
{"formula": "C7H4BrNO3", "space_group": "P2_1/c", "property": "effective masses", "method": {"name": "r²SCAN+rVV10 without spin–orbit coupling or phonons, as the bare bands' conductivity masses, averaged over each edge's carriers at 300 K", "program": "The DFT code and BoltzTraP2 26.3.1"}, "notes": ["A carrier's mass is the harmonic mean over directions.", "The distance to the next band is the least at one k-point, among the states within 0.1 eV of the edge.", "Values are capped at 50 mₑ. A heavier mass is only rough, and the interpolation's noise can make it far too light.", "Coordinates of k are in the reciprocal axes of the conventional cell.", "The remaining notes are on the crystal's structure and ground state.", "In a crystal of molecules, the gap in r²SCAN+rVV10 was typically 35 to 45% narrower than by G₀W₀ in our tests."], "caution": "Some of these results are doubtful; see the notes after them.", "values": {"electron_mass_mₑ": 6.5, "electron_masses_by_direction_mₑ": {"along b": 3.6, "along a": 5.8, "normal to the ab plane": "over 50"}, "electron_density_of_states_mass_mₑ": 7.8, "effective_density_of_conduction_states_at_300_K_per_cm3": 5.5e+20, "conduction_bottom_at": "zone-boundary point k = (0.5, 0.5, 0)", "distance_to_the_next_conduction_band_eV": 0.0, "hole_mass_mₑ": 18, "hole_masses_by_direction_mₑ": {"along b": 9.4, "at 15° from [10−1]": 30, "at 19° from [101]": 33}, "hole_density_of_states_mass_mₑ": 21, "effective_density_of_valence_states_at_300_K_per_cm3": 2.3e+21, "valence_top_at": "Γ", "distance_to_the_next_valence_band_eV": 0.0}, "structure": {"cell": {"a": 7.877, "b": 6.18, "c": 14.827, "beta": 91.62}, "sites": [["C", "4e", 0.1179, 0.2549, 0.4231], ["C", "4e", 0.1369, 0.2256, 0.3314], ["C", "4e", 0.1519, 0.1437, 0.5827], ["C", "4e", 0.1848, 0.1069, 0.4861], ["C", "4e", 0.2271, 0.0483, 0.3013], ["C", "4e", 0.2776, 0.571, 0.9562], ["C", "4e", 0.2994, 0.5946, 0.8636], ["H", "4e", 0.0482, 0.1071, 0.9476], ["H", "4e", 0.0817, 0.1611, 0.7832], ["H", "4e", 0.2101, 0.0276, 0.6305], ["H", "4e", 0.2448, 0.0209, 0.2301], ["O", "4e", 0.0655, 0.2073, 0.1089], ["O", "4e", 0.3469, 0.6425, 0.2572], ["O", "4e", 0.4665, 0.1817, 0.134], ["N", "4e", 0.3998, 0.7295, 0.3266], ["Br", "4e", 0.3523, 0.7145, 0.5388]], "relaxed_in": "r²SCAN+rVV10", "starting_structure": "a measured one from the Crystallography Open Database"}, "ground_state": {"method": "r²SCAN+rVV10", "program": "dft", "energy_above_hull_meV_per_atom": 519, "magnetic_order": "none"}, "notes_on_the_results": {"notes": ["Electrons, whose edge lies at the zone-boundary point k = (0.5, 0.5, 0): 3.57 mₑ along b, 5.81 along a and 140 normal to the ab plane, with a harmonic mean of 6.53. Their density-of-states mass, with all bands and valleys, is 7.83 mₑ. Two bands meet at the edge, to within 5 meV.", "With spin–orbit coupling the valence top is at a point near k = (0.5, 0.21, 0), so the holes' masses may differ from these.", "The remaining notes are on the crystal's structure and ground state.", "Its volume ends 7% smaller than in the measured structure from which it began. The calculation leaves out thermal and zero-point expansion."], "on_the_method": {"known_error": "We have no test on crystals of molecules or on bands as narrow as its electrons' and holes', whose masses depend strongly on the functional, and whose real carriers often hop as small polarons."}}, "run_times": {"this_property": ["r²SCAN+rVV10 single point with band energies, 6 runs (64 atoms, 18 k-points): from 12 s (bands at 1 k-point) to 2.1 min (bands at 320 k-points) on 16 vCPUs (Intel Xeon), summing to 7.3 min.", "BoltzTraP2, band interpolation and Boltzmann transport (64 atoms, 12 bands, 286 irreducible k-points): 4 s on 4 vCPUs (Intel Xeon).", "Together these used 2.0 vCPU-hours."]}}